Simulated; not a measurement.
{"material": "amorphous Hf₀.₅Ti₀.₅O₁.₄₅N₀.₃₆ on Si", "family": "amorphous insulators on silicon, germanium and other cubic channels", "design": {"channel": "Si", "host": "Hf", "guest": "Ti", "share": 0.5, "nitrogen": 0.2}, "what": "one periodic stack of amorphous Hf₀.₅Ti₀.₅O₁.₄₅N₀.₃₆ and Si(001), with two interfaces", "formula": "Hf21Ti21N18O73Si88", "method": "A stack is periodic, with two abrupt interfaces on Si(001), and has no native oxide, interlayer, hydrogen or fixed charge. The insulator has just enough extra anions to take the electrons of the faces' cut bonds. The insulator was melted and quenched between the faces by the learned potential PET-MAD, with every mass set to 25 u, under restraints that keep the channel whole, its back bonds free of anions, the anions apart and the film unpolarised. Then r²SCAN relaxed it for up to about eight steps at one k-point, with the channel's inner planes held, and lined up the two sides by the potentials at their atoms. The insulator's edges are medians over 6 cells of the glass alone, which PET-MAD quenched and r²SCAN relaxed. They are from PBE0 with 1/ε∞ of exact exchange, in one snapshot of PET-MAD's zero-point and 300 K vibrations. The channel's edges are HSE06's at r²SCAN's lattice, with the valence edge raised as spin–orbit coupling raises r²SCAN's. The code is our DFT code, but for the channel's lattice and spin–orbit shift and the glass's ε∞, which are VASP's.", "check_against_measurements": {"summary": "This method failed its check, against internal photoemission from one group on 12 channels and photoemission from seven groups on silicon. Between channels, a change in the insulator's conduction edge over the channel's valence edge was 0.68 eV off (root mean square), where 0.5 was allowed and predicting no change gives 0.70. A change of insulator was 0.69 eV off for electrons, against 0.64, and 0.87 for holes, against 0.92. Without silica, both were about twice as far off as predicting no change. Against internal photoemission, the conduction edges of insulators other than silica lay 0.5 eV too low on silicon, on average, and 0.5 eV too high on germanium. Barriers for holes were 0.7 eV too high on average, and Al₂O₃'s and HfO₂'s on silicon 0.9 to 2.3 eV too high. Nine of the alloy channels weren't compared, SiGe among them. The channel's gap, which the barrier for electrons subtracts, is unchecked, as are the density, the permittivity and the bonds.", "properties": {}}, "caveats": ["The potential feels no long-range field, and it sets where the ions near the interface end up, and so the interface's dipole. Melting eight pairs again in r²SCAN moved their mean barriers by up to 0.7 eV, and the standard errors leave that out.", "A stack has a gap if r²SCAN gives it over 0.3 eV at its one k-point. The others are averaged in, and the mean is unsound if they are the majority.", "By our own rule, a cell is partly crystallised if its cations' strongest Bragg peak is over half a perfect crystal's. Glassy ones have 0.15 to 0.4 of it, and some lie between.", "The hybrid's gaps of these glasses can miss those of real films by about 2 eV either way. Silica's is 9.9 eV against a measured 8.9 (Afanas'ev and Stesmans, 2000)."], "against_photoemission": "This very pair wasn't compared. In the check's Al₂Hf₂O₇ on Si, the insulator's conduction edge over the channel's valence edge is 0.76 eV below one group's measured value, and the barrier for holes is 1.77 eV above one group's measured value. In the check's HfO₂ on Si, the insulator's conduction edge over the channel's valence edge is 0.65 eV below the median of 3 series of measurements (whose values span 0.1 eV), and the barrier for holes is 1.12 eV above the median of 6 series of measurements (whose values span 0.6 eV). In the check's Hf₀.₇Si₀.₃O₂ on Si, the insulator's conduction edge over the channel's valence edge is 0.37 eV below the median of 2 series of measurements (whose values span 0.5 eV), and the barrier for holes is 1.20 eV above the median of 2 series of measurements (whose values span 0.6 eV). In the check's Hf₀.₉Si₀.₁O₂ on Si, the insulator's conduction edge over the channel's valence edge is 0.25 eV below one group's measured value, and the barrier for holes is 0.63 eV above one group's measured value. In the check's TiO₂ on Si, the barrier for holes is 1.13 eV above one group's measured value. Nitrogen moves the valence edge, and this design may miss by another amount.", "this_stack": {"electron_barrier_ev": 0.626, "hole_barrier_ev": 2.263, "r2scan_gap_at_one_k_point_ev": 0.639}, "mean_of_all_stacks": {"electron_barrier_ev": null, "hole_barrier_ev": null, "percent_with_a_gap": 40.0}, "partly_crystallised": false, "strongest_bragg_peak_of_the_cations": 0.308, "mean_atom_of_the_channel_faces": {"bonds_to_insulator_anions": 2.0, "bonds_to_insulator_cations": 0.0, "bonds_along_the_face": 0.0, "share_with_under_four_bonds": 0.0}, "largest_force_left_ev_angstrom": 0.142, "quench_ps": 14.1, "structure_from_learned_potential": {"lattice_angstrom": [[10.88, 0.0, 0.0], [0.0, 10.88, 0.0], [0.0, 0.0, 29.649]], "sites_fractional": [["Si", 0.9998, 0.0237, 0.4647], ["Si", 0.2117, 0.2297, 0.4624], ["Si", 0.0188, 0.5186, 0.4619], ["Si", 0.2293, 0.7241, 0.4591], ["Si", 0.5186, 0.0268, 0.4618], ["Si", 0.7164, 0.2428, 0.4553], ["Si", 0.5084, 0.5223, 0.4556], ["Si", 0.7216, 0.72, 0.4607], ["Si", 0.1195, 0.3757, 0.4144], ["Si", 0.3663, 0.1262, 0.4174], ["Si", 0.1131, 0.8742, 0.419], ["Si", 0.3685, 0.6276, 0.41], ["Si", 0.6142, 0.3805, 0.4094], ["Si", 0.8671, 0.129, 0.4145], ["Si", 0.6213, 0.8742, 0.4168], ["Si", 0.8709, 0.6206, 0.4151], ["Si", 0.9963, 0.2498, 0.3679], ["Si", 0.2448, 0.9961, 0.3705], ["Si", 0.9956, 0.7498, 0.3692], ["Si", 0.2477, 0.4954, 0.3669], ["Si", 0.4911, 0.2467, 0.3674], ["Si", 0.7477, 0.9972, 0.3687], ["Si", 0.4989, 0.7536, 0.3674], ["Si", 0.7507, 0.4987, 0.3666], ["Si", 0.125, 0.125, 0.3211], ["Si", 0.375, 0.375, 0.3211], ["Si", 0.125, 0.625, 0.3211], ["Si", 0.375, 0.875, 0.3211], ["Si", 0.625, 0.125, 0.3211], ["Si", 0.875, 0.375, 0.3211], ["Si", 0.625, 0.625, 0.3211], ["Si", 0.875, 0.875, 0.3211], ["Si", 0.0, 0.0, 0.2752], ["Si", 0.25, 0.25, 0.2752], ["Si", 0.0, 0.5, 0.2752], ["Si", 0.25, 0.75, 0.2752], ["Si", 0.5, 0.0, 0.2752], ["Si", 0.75, 0.25, 0.2752], ["Si", 0.5, 0.5, 0.2752], ["Si", 0.75, 0.75, 0.2752], ["Si", 0.125, 0.375, 0.2293], ["Si", 0.375, 0.125, 0.2293], ["Si", 0.125, 0.875, 0.2293], ["Si", 0.375, 0.625, 0.2293], ["Si", 0.625, 0.375, 0.2293], ["Si", 0.875, 0.125, 0.2293], ["Si", 0.625, 0.875, 0.2293], ["Si", 0.875, 0.625, 0.2293], ["Si", 0.0, 0.25, 0.1835], ["Si", 0.25, 0.0, 0.1835], ["Si", 0.0, 0.75, 0.1835], ["Si", 0.25, 0.5, 0.1835], ["Si", 0.5, 0.25, 0.1835], ["Si", 0.75, 0.0, 0.1835], ["Si", 0.5, 0.75, 0.1835], ["Si", 0.75, 0.5, 0.1835], ["Si", 0.125, 0.125, 0.1376], ["Si", 0.375, 0.375, 0.1376], ["Si", 0.125, 0.625, 0.1376], ["Si", 0.375, 0.875, 0.1376], ["Si", 0.625, 0.125, 0.1376], ["Si", 0.875, 0.375, 0.1376], ["Si", 0.625, 0.625, 0.1376], ["Si", 0.875, 0.875, 0.1376], ["Si", 0.0021, 0.9989, 0.0904], ["Si", 0.2495, 0.2489, 0.0911], ["Si", 0.0041, 0.4971, 0.0896], ["Si", 0.2476, 0.7496, 0.0903], ["Si", 0.4991, 0.0022, 0.0913], ["Si", 0.753, 0.2471, 0.0909], ["Si", 0.4956, 0.5027, 0.0935], ["Si", 0.7535, 0.7485, 0.0912], ["Si", 0.1281, 0.3695, 0.0418], ["Si", 0.3717, 0.1224, 0.0447], ["Si", 0.1279, 0.8752, 0.0427], ["Si", 0.3681, 0.6186, 0.045], ["Si", 0.6239, 0.3792, 0.0508], ["Si", 0.8797, 0.1244, 0.0426], ["Si", 0.6237, 0.8758, 0.0467], ["Si", 0.8812, 0.6235, 0.0443], ["Si", 0.029, 0.2222, 0.995], ["Si", 0.2418, 0.009, 0.9944], ["Si", 0.9893, 0.764, 0.9966], ["Si", 0.2667, 0.4782, 0.9941], ["Si", 0.4891, 0.2681, 0.0059], ["Si", 0.7701, 0.9756, 0.0007], ["Si", 0.516, 0.7272, 0.0053], ["Si", 0.7288, 0.5167, 0.0043], ["Ti", 0.065, 0.915, 0.7376], ["O", 0.1121, 0.1212, 0.4725], ["O", 0.5743, 0.7667, 0.8775], ["N", 0.9554, 0.5185, 0.8844], ["Ti", 0.0955, 0.581, 0.5984], ["Hf", 0.8574, 0.3722, 0.9097], ["Hf", 0.3512, 0.3976, 0.9083], ["O", 0.4441, 0.4734, 0.5949], ["O", 0.8446, 0.3613, 0.681], ["Ti", 0.5345, 0.116, 0.5764], ["N", 0.5453, 0.1861, 0.6368], ["N", 0.9586, 0.7862, 0.7535], ["N", 0.3891, 0.2482, 0.5756], ["O", 0.2221, 0.5887, 0.7403], ["O", 0.9052, 0.6344, 0.6269], ["O", 0.128, 0.6187, 0.4731], ["O", 0.8102, 0.8906, 0.5923], ["Hf", 0.5555, 0.4117, 0.8331], ["Ti", 0.3408, 0.4047, 0.5441], ["Ti", 0.1306, 0.0708, 0.6679], ["N", 0.2234, 0.5117, 0.9397], ["O", 0.0676, 0.251, 0.6772], ["O", 0.0378, 0.4264, 0.6244], ["O", 0.9325, 0.2524, 0.567], ["O", 0.5807, 0.7131, 0.7469], ["O", 0.5496, 0.202, 0.8091], ["O", 0.0449, 0.7288, 0.9475], ["O", 0.8769, 0.8691, 0.9849], ["O", 0.3684, 0.7416, 0.6], ["Hf", 0.3919, 0.1701, 0.8517], ["O", 0.4319, 0.3923, 0.7514], ["O", 0.6095, 0.9812, 0.6829], ["O", 0.5183, 0.28, 0.8927], ["O", 0.7988, 0.73, 0.9057], ["O", 0.9828, 0.7454, 0.844], ["O", 0.3644, 0.8138, 0.8468], ["O", 0.7358, 0.0078, 0.9472], ["O", 0.6949, 0.1108, 0.5613], ["O", 0.7937, 0.962, 0.8645], ["O", 0.9391, 0.0064, 0.5148], ["Hf", 0.3723, 0.8739, 0.5519], ["O", 0.2981, 0.9527, 0.9482], ["N", 0.6272, 0.6784, 0.6237], ["N", 0.279, 0.0934, 0.6404], ["O", 0.8894, 0.5547, 0.7953], ["Ti", 0.4633, 0.6252, 0.624], ["O", 0.4238, 0.625, 0.6853], ["O", 0.1976, 0.329, 0.7648], ["O", 0.1351, 0.8895, 0.6785], ["O", 0.4886, 0.5158, 0.8974], ["Ti", 0.4387, 0.3283, 0.633], ["O", 0.5767, 0.1905, 0.9713], ["O", 0.1368, 0.1157, 0.9801], ["O", 0.9563, 0.0269, 0.7047], ["Hf", 0.2634, 0.7375, 0.6954], ["O", 0.2907, 0.0752, 0.8094], ["N", 0.746, 0.5655, 0.7097], ["N", 0.1826, 0.5687, 0.8312], ["O", 0.9654, 0.4605, 0.5084], ["Ti", 0.3319, 0.2704, 0.7297], ["O", 0.0461, 0.101, 0.6099], ["O", 0.7829, 0.849, 0.6845], ["O", 0.0429, 0.7063, 0.5601], ["N", 0.6278, 0.6292, 0.9897], ["Ti", 0.861, 0.9039, 0.9141], ["Hf", 0.4248, 0.8745, 0.9039], ["Hf", 0.2152, 0.1494, 0.5764], ["Hf", 0.0579, 0.6314, 0.7794], ["O", 0.501, 0.0406, 0.8883], ["O", 0.7511, 0.2299, 0.8887], ["O", 0.7515, 0.9789, 0.7641], ["Hf", 0.8418, 0.4179, 0.7478], ["O", 0.3775, 0.8927, 0.6963], ["N", 0.3601, 0.3642, 0.8388], ["Ti", 0.0896, 0.1507, 0.906], ["Ti", 0.4431, 0.0279, 0.6653], ["O", 0.5839, 0.4138, 0.6689], ["N", 0.4319, 0.117, 0.7282], ["O", 0.9427, 0.2681, 0.772], ["O", 0.4354, 0.4567, 0.4971], ["O", 0.4794, 0.9919, 0.5138], ["O", 0.3864, 0.3673, 0.9802], ["N", 0.6946, 0.1843, 0.7214], ["Ti", 0.5868, 0.0977, 0.7613], ["Hf", 0.8746, 0.8978, 0.8096], ["O", 0.0031, 0.9983, 0.9102], ["O", 0.4947, 0.9382, 0.7832], ["Ti", 0.3372, 0.9821, 0.7587], ["Hf", 0.1412, 0.4486, 0.6856], ["Hf", 0.1045, 0.6135, 0.8958], ["O", 0.214, 0.4953, 0.5628], ["O", 0.1822, 0.0867, 0.733], ["Hf", 0.5231, 0.7619, 0.8123], ["O", 0.2389, 0.9905, 0.5518], ["N", 0.7591, 0.4623, 0.9528], ["Hf", 0.7593, 0.5312, 0.6379], ["O", 0.6652, 0.426, 0.777], ["O", 0.7682, 0.3613, 0.6064], ["Ti", 0.0746, 0.1843, 0.7858], ["O", 0.311, 0.7719, 0.5014], ["O", 0.4669, 0.5733, 0.8034], ["N", 0.5013, 0.9592, 0.6029], ["N", 0.3079, 0.346, 0.6747], ["Ti", 0.7897, 0.0284, 0.7032], ["O", 0.7518, 0.3173, 0.5011], ["O", 0.8156, 0.1358, 0.6433], ["O", 0.2336, 0.2751, 0.5148], ["Ti", 0.8478, 0.627, 0.8535], ["Hf", 0.7675, 0.7325, 0.7364], ["Ti", 0.9467, 0.278, 0.6349], ["O", 0.6184, 0.1367, 0.4702], ["Hf", 0.8665, 0.7198, 0.5651], ["Ti", 0.6898, 0.2578, 0.6641], ["O", 0.0101, 0.4989, 0.7303], ["Hf", 0.6337, 0.6212, 0.9193], ["O", 0.4681, 0.7612, 0.9545], ["O", 0.218, 0.8362, 0.7572], ["O", 0.0156, 0.0116, 0.7915], ["Ti", 0.6263, 0.1518, 0.9141], ["Ti", 0.2933, 0.4804, 0.797], ["N", 0.9918, 0.2629, 0.9409], ["O", 0.2668, 0.2103, 0.9031], ["Hf", 0.5569, 0.5302, 0.7291], ["O", 0.7893, 0.7662, 0.5057], ["O", 0.7425, 0.7549, 0.8078], ["O", 0.7056, 0.5153, 0.8632], ["O", 0.0665, 0.1997, 0.8481], ["Hf", 0.8688, 0.0695, 0.5722], ["O", 0.7845, 0.5501, 0.5604], ["N", 0.1749, 0.6151, 0.6513], ["Hf", 0.6592, 0.8626, 0.6315], ["O", 0.6113, 0.6211, 0.4742], ["Ti", 0.8391, 0.3919, 0.5442]]}, "structure_after_r2scan": {"lattice_angstrom": [[10.88, 0.0, 0.0], [0.0, 10.88, 0.0], [0.0, 0.0, 29.649]], "sites_fractional": [["Si", 0.0035, 0.0271, 0.463], ["Si", 0.217, 0.2305, 0.4612], ["Si", 0.0229, 0.5193, 0.4604], ["Si", 0.2303, 0.7265, 0.4581], ["Si", 0.5236, 0.0268, 0.4595], ["Si", 0.7188, 0.2444, 0.4544], ["Si", 0.5109, 0.5263, 0.4541], ["Si", 0.7263, 0.7207, 0.4593], ["Si", 0.1234, 0.3764, 0.4139], ["Si", 0.3691, 0.1259, 0.4169], ["Si", 0.1139, 0.8759, 0.4188], ["Si", 0.3699, 0.6309, 0.4096], ["Si", 0.6156, 0.3821, 0.4093], ["Si", 0.8694, 0.1315, 0.4141], ["Si", 0.6259, 0.8752, 0.416], ["Si", 0.8733, 0.6203, 0.4145], ["Si", 0.9987, 0.2511, 0.3674], ["Si", 0.2455, 0.9967, 0.3699], ["Si", 0.9972, 0.7502, 0.3687], ["Si", 0.2498, 0.4974, 0.3664], ["Si", 0.493, 0.2477, 0.3671], ["Si", 0.75, 0.9992, 0.368], ["Si", 0.5012, 0.7548, 0.3668], ["Si", 0.7517, 0.4994, 0.3661], ["Si", 0.125, 0.125, 0.3211], ["Si", 0.375, 0.375, 0.3211], ["Si", 0.125, 0.625, 0.3211], ["Si", 0.375, 0.875, 0.3211], ["Si", 0.625, 0.125, 0.3211], ["Si", 0.875, 0.375, 0.3211], ["Si", 0.625, 0.625, 0.3211], ["Si", 0.875, 0.875, 0.3211], ["Si", 0.0, 0.0, 0.2752], ["Si", 0.25, 0.25, 0.2752], ["Si", 0.0, 0.5, 0.2752], ["Si", 0.25, 0.75, 0.2752], ["Si", 0.5, 0.0, 0.2752], ["Si", 0.75, 0.25, 0.2752], ["Si", 0.5, 0.5, 0.2752], ["Si", 0.75, 0.75, 0.2752], ["Si", 0.125, 0.375, 0.2293], ["Si", 0.375, 0.125, 0.2293], ["Si", 0.125, 0.875, 0.2293], ["Si", 0.375, 0.625, 0.2293], ["Si", 0.625, 0.375, 0.2293], ["Si", 0.875, 0.125, 0.2293], ["Si", 0.625, 0.875, 0.2293], ["Si", 0.875, 0.625, 0.2293], ["Si", 0.0, 0.25, 0.1835], ["Si", 0.25, 0.0, 0.1835], ["Si", 0.0, 0.75, 0.1835], ["Si", 0.25, 0.5, 0.1835], ["Si", 0.5, 0.25, 0.1835], ["Si", 0.75, 0.0, 0.1835], ["Si", 0.5, 0.75, 0.1835], ["Si", 0.75, 0.5, 0.1835], ["Si", 0.125, 0.125, 0.1376], ["Si", 0.375, 0.375, 0.1376], ["Si", 0.125, 0.625, 0.1376], ["Si", 0.375, 0.875, 0.1376], ["Si", 0.625, 0.125, 0.1376], ["Si", 0.875, 0.375, 0.1376], ["Si", 0.625, 0.625, 0.1376], ["Si", 0.875, 0.875, 0.1376], ["Si", 0.0039, 0.9982, 0.0903], ["Si", 0.2511, 0.2475, 0.0911], ["Si", 0.0058, 0.4962, 0.0898], ["Si", 0.2499, 0.7482, 0.0903], ["Si", 0.5011, 0.0009, 0.0913], ["Si", 0.7545, 0.2461, 0.0911], ["Si", 0.4974, 0.5015, 0.0934], ["Si", 0.7549, 0.748, 0.0911], ["Si", 0.1312, 0.3694, 0.0415], ["Si", 0.3749, 0.1221, 0.0445], ["Si", 0.1323, 0.8757, 0.0426], ["Si", 0.3716, 0.6189, 0.0445], ["Si", 0.6274, 0.3789, 0.0506], ["Si", 0.8827, 0.125, 0.0421], ["Si", 0.6257, 0.8756, 0.0459], ["Si", 0.8844, 0.6233, 0.0443], ["Si", 0.0346, 0.2207, 0.9946], ["Si", 0.2469, 0.0089, 0.994], ["Si", 0.9938, 0.7648, 0.9973], ["Si", 0.2734, 0.4757, 0.9942], ["Si", 0.4923, 0.2682, 0.0063], ["Si", 0.7745, 0.9752, 0.001], ["Si", 0.5214, 0.7248, 0.0045], ["Si", 0.7336, 0.5153, 0.0044], ["Ti", 0.074, 0.9142, 0.737], ["O", 0.1159, 0.1238, 0.472], ["O", 0.5842, 0.7699, 0.8768], ["N", 0.9665, 0.5204, 0.8857], ["Ti", 0.0995, 0.5831, 0.5993], ["Hf", 0.8641, 0.3733, 0.9096], ["Hf", 0.3571, 0.3985, 0.907], ["O", 0.4557, 0.4768, 0.5936], ["O", 0.8541, 0.3628, 0.6809], ["Ti", 0.5438, 0.1204, 0.5763], ["N", 0.5552, 0.1907, 0.6359], ["N", 0.9684, 0.785, 0.7528], ["N", 0.3968, 0.2509, 0.5751], ["O", 0.2304, 0.5909, 0.7397], ["O", 0.9169, 0.6306, 0.6259], ["O", 0.1308, 0.6198, 0.4723], ["O", 0.8189, 0.8917, 0.591], ["Hf", 0.567, 0.4141, 0.8332], ["Ti", 0.3464, 0.4076, 0.5434], ["Ti", 0.1391, 0.0717, 0.6678], ["N", 0.2304, 0.5115, 0.9395], ["O", 0.0773, 0.2508, 0.6772], ["O", 0.0491, 0.4255, 0.625], ["O", 0.9413, 0.2533, 0.5669], ["O", 0.5897, 0.716, 0.7457], ["O", 0.5571, 0.203, 0.8073], ["O", 0.0502, 0.7294, 0.948], ["O", 0.8817, 0.8695, 0.9847], ["O", 0.3804, 0.7447, 0.5991], ["Hf", 0.4001, 0.171, 0.851], ["O", 0.4417, 0.3979, 0.7501], ["O", 0.6187, 0.9847, 0.6815], ["O", 0.527, 0.2813, 0.8914], ["O", 0.8069, 0.7304, 0.9058], ["O", 0.992, 0.7437, 0.8431], ["O", 0.3747, 0.8168, 0.8463], ["O", 0.7419, 0.0085, 0.947], ["O", 0.7042, 0.1141, 0.5608], ["O", 0.8031, 0.9612, 0.8641], ["O", 0.943, 0.0089, 0.5134], ["Hf", 0.3785, 0.8754, 0.5497], ["O", 0.3065, 0.9529, 0.9479], ["N", 0.64, 0.6825, 0.6223], ["N", 0.2876, 0.0942, 0.6399], ["O", 0.9012, 0.5501, 0.7967], ["Ti", 0.4755, 0.6285, 0.6228], ["O", 0.4338, 0.6274, 0.6839], ["O", 0.2084, 0.331, 0.7622], ["O", 0.145, 0.8888, 0.6778], ["O", 0.4976, 0.5156, 0.8963], ["Ti", 0.4488, 0.3332, 0.6316], ["O", 0.5794, 0.192, 0.9709], ["O", 0.1425, 0.1155, 0.9786], ["O", 0.9659, 0.0253, 0.7036], ["Hf", 0.2728, 0.738, 0.6945], ["O", 0.298, 0.0789, 0.8081], ["N", 0.7565, 0.5679, 0.7093], ["N", 0.192, 0.5674, 0.8313], ["O", 0.9715, 0.459, 0.5072], ["Ti", 0.3445, 0.2741, 0.7287], ["O", 0.0556, 0.1032, 0.6096], ["O", 0.7926, 0.8519, 0.6824], ["O", 0.048, 0.7055, 0.5591], ["N", 0.6338, 0.6277, 0.989], ["Ti", 0.8678, 0.9051, 0.9147], ["Hf", 0.4345, 0.8758, 0.9036], ["Hf", 0.2227, 0.1523, 0.5753], ["Hf", 0.0659, 0.6302, 0.7798], ["O", 0.51, 0.0421, 0.8875], ["O", 0.7583, 0.2309, 0.8879], ["O", 0.7623, 0.9784, 0.763], ["Hf", 0.8519, 0.4195, 0.7479], ["O", 0.3867, 0.8941, 0.6947], ["N", 0.371, 0.3646, 0.8372], ["Ti", 0.097, 0.1503, 0.9056], ["Ti", 0.449, 0.0296, 0.6643], ["O", 0.5952, 0.4171, 0.6682], ["N", 0.4399, 0.1182, 0.7269], ["O", 0.9546, 0.2673, 0.7706], ["O", 0.4388, 0.4613, 0.4963], ["O", 0.4872, 0.9843, 0.511], ["O", 0.3914, 0.3673, 0.9795], ["N", 0.7039, 0.185, 0.7207], ["Ti", 0.5959, 0.0987, 0.7605], ["Hf", 0.883, 0.8963, 0.8097], ["O", 0.0111, 0.9976, 0.9096], ["O", 0.5036, 0.9395, 0.7821], ["Ti", 0.3456, 0.9836, 0.7584], ["Hf", 0.1512, 0.4485, 0.6861], ["Hf", 0.1151, 0.6163, 0.8967], ["O", 0.2204, 0.4941, 0.5638], ["O", 0.1893, 0.0859, 0.7326], ["Hf", 0.534, 0.7636, 0.812], ["O", 0.2478, 0.9951, 0.5504], ["N", 0.7663, 0.4604, 0.9529], ["Hf", 0.7689, 0.5309, 0.6373], ["O", 0.6752, 0.4283, 0.7766], ["O", 0.778, 0.3613, 0.6064], ["Ti", 0.0849, 0.1818, 0.785], ["O", 0.3107, 0.7727, 0.5013], ["O", 0.4787, 0.5754, 0.8032], ["N", 0.5086, 0.9646, 0.6018], ["N", 0.319, 0.3501, 0.6735], ["Ti", 0.799, 0.0299, 0.7022], ["O", 0.7565, 0.3178, 0.5006], ["O", 0.8244, 0.1372, 0.643], ["O", 0.2421, 0.2758, 0.5139], ["Ti", 0.8593, 0.6257, 0.8548], ["Hf", 0.7753, 0.737, 0.7346], ["Ti", 0.9574, 0.279, 0.6346], ["O", 0.6205, 0.1385, 0.4696], ["Hf", 0.8719, 0.7197, 0.5641], ["Ti", 0.7001, 0.2601, 0.6635], ["O", 0.019, 0.4996, 0.7301], ["Hf", 0.6402, 0.6227, 0.9191], ["O", 0.4768, 0.7573, 0.9527], ["O", 0.2297, 0.8393, 0.7565], ["O", 0.0233, 0.011, 0.7906], ["Ti", 0.6322, 0.1552, 0.9141], ["Ti", 0.305, 0.4818, 0.7968], ["N", 0.9989, 0.2622, 0.9399], ["O", 0.2758, 0.2125, 0.9017], ["Hf", 0.5677, 0.5333, 0.7285], ["O", 0.7957, 0.7642, 0.5047], ["O", 0.7512, 0.7555, 0.8066], ["O", 0.7171, 0.5144, 0.8635], ["O", 0.0774, 0.1983, 0.8472], ["Hf", 0.8774, 0.0699, 0.5715], ["O", 0.7919, 0.5492, 0.5601], ["N", 0.1819, 0.6171, 0.6511], ["Hf", 0.6671, 0.8674, 0.6299], ["O", 0.614, 0.6245, 0.473], ["Ti", 0.8474, 0.3921, 0.5431]]}, "definitions": "The barrier for holes is the channel's valence edge less the insulator's, and that for electrons is the insulator's conduction edge less the channel's. By our own rule, the glass's valence edge passes over one filled level for every 20 anions, which in oxides usually puts it 0.2 to 0.7 eV under the highest, and with nitrogen can put it further. Its conduction edge passes over up to as many empty levels that are spread over fewer than ten atoms.", "notes_on_the_results": {"why_null": "Most of this design's stacks have no gap, so charge can cross their interfaces and pin the line-up. The mean barriers are left null, as are those of each stack with no gap."}, "run_times": ["r²SCAN and HSE06 on the channel's crystal in our DFT code (8 atoms): 26 s on 16 vCPUs (Intel Xeon).", "melt, quench and vibrations of the glass with PET-MAD, 6 runs (107 atoms): 1,925 to 3,617 s each on 4 vCPUs (AMD EPYC).", "r²SCAN relaxation of the glass in our DFT code, 6 runs (107 atoms): 217 to 420 s each on 16 vCPUs (AMD EPYC).", "levels of the glass in our DFT code, once with HSE06 and twice with dielectric-dependent PBE0, 6 runs (107 atoms): 442 to 1,060 s each on 16 vCPUs (AMD EPYC, Intel Xeon).", "melt and quench of the insulator on the channel with PET-MAD, 10 runs (221 atoms): 563 to 1,511 s each on 16 vCPUs (AMD EPYC, Intel Xeon).", "r²SCAN relaxation of the stack in our DFT code, 10 runs (221 atoms): 122 to 383 s each on 16 vCPUs (AMD EPYC, Intel Xeon)."]}